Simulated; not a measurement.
{"material": "amorphous P₀.₉Hf₀.₁O₂.₄₅ on Ge", "family": "amorphous insulators on silicon, germanium and other cubic channels", "design": {"channel": "Ge", "host": "P", "guest": "Hf", "share": 0.1, "nitrogen": 0}, "what": "one cell of amorphous P₀.₉Hf₀.₁O₂.₄₅", "formula": "Hf3O76P28", "method": "Quenched from the melt with the learned potential PET-MAD, which also gave the vibrations, and relaxed with its cell in r²SCAN (our DFT code). The gap with vibrations is from one snapshot, so its difference from the gap at rest is noisy. A gap is at Γ. It passes over one filled level for every 20 anions, and up to as many empty ones that are spread over fewer than ten atoms. The optical permittivity is from r²SCAN in VASP.", "check_against_measurements": {"summary": "This method failed its check, against internal photoemission from one group on 12 channels and photoemission from seven groups on silicon. Between channels, a change in the insulator's conduction edge over the channel's valence edge was 0.68 eV off (root mean square), where 0.5 was allowed and predicting no change gives 0.70. A change of insulator was 0.69 eV off for electrons, against 0.64, and 0.87 for holes, against 0.92. Without silica, both were about twice as far off as predicting no change. Against internal photoemission, the conduction edges of insulators other than silica lay 0.5 eV too low on silicon, on average, and 0.5 eV too high on germanium. Barriers for holes were 0.7 eV too high on average, and Al₂O₃'s and HfO₂'s on silicon 0.9 to 2.3 eV too high. Nine of the alloy channels weren't compared, SiGe among them. The channel's gap, which the barrier for electrons subtracts, is unchecked, as are the density, the permittivity and the bonds.", "properties": {}}, "caveats": ["By our own rule, a cell is partly crystallised if its cations' strongest Bragg peak is over half a perfect crystal's. Glassy ones have 0.15 to 0.4 of it, and some lie between.", "The hybrid's gaps of these glasses can miss those of real films by about 2 eV either way. Silica's is 9.9 eV against a measured 8.9 (Afanas'ev and Stesmans, 2000)."], "quench_ps": 14.4, "partly_crystallised": false, "density_g_cm3": 2.074, "optical_permittivity_zz": 1.864, "gap_ev": {"r2scan": 5.133, "hse06": 6.259, "dielectric_dependent_pbe0": 10.095, "dielectric_dependent_pbe0_with_vibrations": 9.315}, "cations": {"Hf": {"anions_around": 6.667, "median_bond_angstrom": 2.123}, "P": {"anions_around": 4.0, "median_bond_angstrom": 1.568}}, "largest_force_left_ev_angstrom": 0.241, "structure_from_learned_potential": {"lattice_angstrom": [[12.826, 0.0, 0.0], [0.0, 12.826, 0.0], [0.0, 0.0, 12.826]], "sites_fractional": [["O", 0.8848, 0.4856, 0.9445], ["O", 0.7229, 0.0193, 0.5679], ["O", 0.0551, 0.7433, 0.2407], ["O", 0.6762, 0.2837, 0.784], ["O", 0.838, 0.0188, 0.9945], ["O", 0.8952, 0.7739, 0.4836], ["P", 0.9179, 0.5047, 0.6403], ["P", 0.8979, 0.3736, 0.9512], ["P", 0.3278, 0.7886, 0.1308], ["P", 0.1086, 0.5147, 0.108], ["P", 0.0795, 0.3515, 0.6936], ["P", 0.4068, 0.3585, 0.6453], ["P", 0.7405, 0.0737, 0.9909], ["O", 0.7172, 0.9132, 0.4051], ["O", 0.7592, 0.3447, 0.2519], ["O", 0.606, 0.1797, 0.6256], ["P", 0.8745, 0.7746, 0.6007], ["O", 0.6351, 0.0181, 0.9452], ["O", 0.8502, 0.3184, 0.8502], ["P", 0.9737, 0.5187, 0.2768], ["O", 0.2783, 0.9777, 0.6975], ["O", 0.2394, 0.5323, 0.5422], ["O", 0.2671, 0.0236, 0.3785], ["Hf", 0.8092, 0.6361, 0.4534], ["O", 0.246, 0.7946, 0.6199], ["O", 0.9773, 0.7629, 0.6627], ["O", 0.4406, 0.3145, 0.5291], ["O", 0.9176, 0.214, 0.2623], ["O", 0.3272, 0.7142, 0.0469], ["O", 0.323, 0.6331, 0.6907], ["O", 0.4154, 0.6329, 0.514], ["P", 0.1876, 0.4901, 0.269], ["O", 0.8928, 0.5889, 0.3237], ["P", 0.7079, 0.9214, 0.6404], ["O", 0.6738, 0.0977, 0.0967], ["O", 0.8267, 0.8793, 0.6407], ["O", 0.9581, 0.1488, 0.5668], ["O", 0.0673, 0.041, 0.396], ["P", 0.2487, 0.7228, 0.7218], ["O", 0.0035, 0.7176, 0.857], ["O", 0.5476, 0.9415, 0.1043], ["O", 0.1342, 0.6656, 0.7075], ["O", 0.7165, 0.5221, 0.5067], ["P", 0.1243, 0.8341, 0.2372], ["O", 0.7987, 0.0866, 0.404], ["O", 0.1122, 0.512, 0.9963], ["O", 0.1397, 0.3465, 0.5848], ["O", 0.8658, 0.2948, 0.4202], ["P", 0.0239, 0.6849, 0.7519], ["O", 0.3171, 0.303, 0.686], ["O", 0.9434, 0.3019, 0.0262], ["Hf", 0.9494, 0.1546, 0.4064], ["O", 0.7389, 0.186, 0.936], ["O", 0.7978, 0.6858, 0.615], ["P", 0.776, 0.2223, 0.8233], ["O", 0.2617, 0.7718, 0.8219], ["O", 0.9453, 0.4041, 0.2798], ["O", 0.2766, 0.4595, 0.3294], ["O", 0.2482, 0.7869, 0.2195], ["O", 0.0825, 0.2529, 0.4234], ["O", 0.5113, 0.3359, 0.7101], ["P", 0.0417, 0.1307, 0.6495], ["O", 0.3463, 0.9151, 0.1014], ["O", 0.4422, 0.8005, 0.196], ["O", 0.1715, 0.9458, 0.5307], ["O", 0.1163, 0.9292, 0.1753], ["O", 0.0836, 0.524, 0.3337], ["P", 0.5678, 0.0507, 0.0458], ["P", 0.856, 0.3117, 0.3009], ["P", 0.6913, 0.4863, 0.6182], ["P", 0.4466, 0.9204, 0.1717], ["O", 0.4099, 0.4762, 0.6325], ["O", 0.5276, 0.8624, 0.4119], ["P", 0.7053, 0.0313, 0.4456], ["O", 0.6795, 0.7258, 0.4138], ["O", 0.9669, 0.5754, 0.7246], ["P", 0.3869, 0.2166, 0.4793], ["O", 0.4256, 0.1832, 0.3745], ["P", 0.1646, 0.9739, 0.4114], ["O", 0.2693, 0.2595, 0.466], ["O", 0.0453, 0.0372, 0.7112], ["O", 0.3649, 0.9151, 0.5264], ["P", 0.6146, 0.2805, 0.6748], ["O", 0.9265, 0.5468, 0.5319], ["O", 0.1224, 0.4135, 0.7767], ["P", 0.2722, 0.916, 0.6035], ["O", 0.9698, 0.396, 0.6495], ["O", 0.1472, 0.8653, 0.3611], ["O", 0.9966, 0.5464, 0.159], ["O", 0.3905, 0.1194, 0.5458], ["O", 0.1512, 0.1536, 0.5821], ["O", 0.6445, 0.8406, 0.5694], ["O", 0.674, 0.3627, 0.6042], ["P", 0.6331, 0.8295, 0.445], ["O", 0.4453, 0.993, 0.2613], ["O", 0.1904, 0.5797, 0.1797], ["O", 0.6643, 0.9378, 0.7421], ["P", 0.3406, 0.5737, 0.5767], ["P", 0.1589, 0.2514, 0.5108], ["Hf", 0.4285, 0.0141, 0.4229], ["O", 0.475, 0.1136, 0.0381], ["O", 0.1375, 0.4131, 0.1804], ["O", 0.6159, 0.5387, 0.683], ["O", 0.8208, 0.1451, 0.7549], ["O", 0.8055, 0.4813, 0.6768], ["O", 0.5957, 0.0643, 0.4255], ["O", 0.0466, 0.2367, 0.7202]]}, "structure_after_r2scan": {"lattice_angstrom": [[12.163, 0.178, 1.352], [0.178, 13.402, -0.233], [1.352, -0.233, 13.022]], "sites_fractional": [["O", 0.7033, 0.5003, 0.089], ["O", 0.6893, 0.9992, 0.6218], ["O", 0.0427, 0.7151, 0.3619], ["O", 0.6654, 0.3491, 0.7618], ["O", 0.7376, 0.0536, 0.8408], ["O", 0.9419, 0.7982, 0.5363], ["P", 0.9371, 0.5181, 0.645], ["P", 0.7457, 0.4071, 0.0348], ["P", 0.282, 0.8173, 0.1474], ["P", 0.9847, 0.4705, 0.043], ["P", 0.111, 0.3783, 0.6688], ["P", 0.4388, 0.3541, 0.5881], ["P", 0.6545, 0.1121, 0.9144], ["O", 0.7741, 0.914, 0.4499], ["O", 0.804, 0.3329, 0.3231], ["O", 0.6798, 0.2084, 0.6208], ["P", 0.8734, 0.7781, 0.6431], ["O", 0.522, 0.0858, 0.9318], ["O", 0.7151, 0.4013, 0.92], ["P", 0.9932, 0.4723, 0.2549], ["O", 0.2889, 0.9336, 0.7397], ["O", 0.2897, 0.5085, 0.4697], ["O", 0.3031, 0.9837, 0.4082], ["Hf", 0.8981, 0.6577, 0.4578], ["O", 0.2913, 0.7746, 0.6202], ["O", 0.9458, 0.7682, 0.7278], ["O", 0.5012, 0.2804, 0.4877], ["O", 0.9575, 0.1888, 0.3119], ["O", 0.2446, 0.8001, 0.0518], ["O", 0.3218, 0.5944, 0.6355], ["O", 0.4593, 0.6272, 0.4656], ["P", 0.1572, 0.5097, 0.072], ["O", 0.9392, 0.5547, 0.3266], ["P", 0.6658, 0.8953, 0.6761], ["O", 0.6415, 0.0984, 0.0401], ["O", 0.789, 0.8658, 0.6921], ["O", 0.9866, 0.1758, 0.6081], ["O", 0.0918, 0.0191, 0.464], ["P", 0.261, 0.6859, 0.6979], ["O", 0.0121, 0.6916, 0.8797], ["O", 0.5025, 0.9574, 0.0733], ["O", 0.1288, 0.6752, 0.6861], ["O", 0.7809, 0.5457, 0.4931], ["P", 0.1059, 0.8084, 0.3297], ["O", 0.8292, 0.0819, 0.4835], ["O", 0.909, 0.4516, 0.9724], ["O", 0.1611, 0.3459, 0.548], ["O", 0.9148, 0.2898, 0.4675], ["P", 0.0168, 0.6808, 0.7692], ["O", 0.33, 0.3165, 0.635], ["O", 0.7724, 0.3078, 0.0656], ["Hf", 0.9838, 0.1435, 0.4541], ["O", 0.6495, 0.2288, 0.9023], ["O", 0.8116, 0.6858, 0.6259], ["P", 0.7343, 0.3076, 0.8416], ["O", 0.2703, 0.7004, 0.8052], ["O", 0.0099, 0.3713, 0.2996], ["O", 0.2716, 0.5343, 0.0358], ["O", 0.2207, 0.7657, 0.2479], ["O", 0.1368, 0.2152, 0.4154], ["O", 0.52, 0.3404, 0.6663], ["P", 0.073, 0.1671, 0.676], ["O", 0.3038, 0.9345, 0.1849], ["O", 0.4178, 0.7974, 0.1464], ["O", 0.1974, 0.93, 0.5816], ["O", 0.054, 0.8914, 0.2864], ["O", 0.1164, 0.5007, 0.1965], ["P", 0.51, 0.0763, 0.0556], ["P", 0.9039, 0.2927, 0.3524], ["P", 0.7165, 0.5089, 0.5954], ["P", 0.4337, 0.9112, 0.1752], ["O", 0.4564, 0.459, 0.5486], ["O", 0.5946, 0.8545, 0.4083], ["P", 0.7281, 0.0207, 0.5011], ["O", 0.7623, 0.7348, 0.419], ["O", 0.9542, 0.5823, 0.7415], ["P", 0.4388, 0.1884, 0.453], ["O", 0.4919, 0.1341, 0.3521], ["P", 0.1905, 0.95, 0.466], ["O", 0.3257, 0.2441, 0.4371], ["O", 0.0729, 0.0903, 0.7501], ["O", 0.4076, 0.9109, 0.551], ["P", 0.6485, 0.312, 0.6496], ["O", 0.9855, 0.5646, 0.5432], ["O", 0.1593, 0.4562, 0.7218], ["P", 0.3013, 0.8928, 0.6345], ["O", 0.989, 0.4128, 0.6529], ["O", 0.1656, 0.8425, 0.4235], ["O", 0.9271, 0.4582, 0.162], ["O", 0.4135, 0.1094, 0.5331], ["O", 0.1917, 0.1659, 0.5844], ["O", 0.6459, 0.8221, 0.5825], ["O", 0.7075, 0.3899, 0.5716], ["P", 0.6888, 0.825, 0.4581], ["O", 0.4854, 0.9335, 0.2651], ["O", 0.0503, 0.5726, 0.0454], ["O", 0.5795, 0.8963, 0.7695], ["P", 0.3781, 0.5553, 0.5127], ["P", 0.2024, 0.2414, 0.4954], ["Hf", 0.4759, 0.9848, 0.4255], ["O", 0.4262, 0.1327, 0.1311], ["O", 0.1021, 0.4093, 0.029], ["O", 0.6148, 0.5544, 0.6579], ["O", 0.8475, 0.271, 0.8002], ["O", 0.8122, 0.4965, 0.6678], ["O", 0.6281, 0.0478, 0.4587], ["O", 0.0861, 0.2781, 0.7251]]}, "run_times": ["r²SCAN and HSE06 on the channel's crystal in our DFT code (8 atoms): 44 s on 16 vCPUs (Intel Xeon).", "melt, quench and vibrations of the glass with PET-MAD, 6 runs (107 atoms): 2,508 to 2,619 s each on 4 vCPUs (AMD EPYC).", "r²SCAN relaxation of the glass in our DFT code, 6 runs (107 atoms): 429 to 899 s each on 16 vCPUs (AMD EPYC, Intel Xeon).", "levels of the glass in our DFT code, once with HSE06 and twice with dielectric-dependent PBE0, 6 runs (107 atoms): 278 to 500 s each on 16 vCPUs (AMD EPYC, Intel Xeon).", "melt and quench of the insulator on the channel with PET-MAD, 10 runs (242 atoms): 1,237 to 1,481 s each on 16 vCPUs (AMD EPYC).", "r²SCAN relaxation of the stack in our DFT code, 10 runs (242 atoms): 450 to 1,274 s each on 16 vCPUs (AMD EPYC, Intel Xeon)."]}